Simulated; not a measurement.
{"formula": "KLaCdCl6", "space_group": "P-31c", "property": "effective masses", "method": {"name": "r²SCAN+rVV10 without spin–orbit coupling or phonons, as the bare bands' conductivity masses, averaged over each edge's carriers at 300 K", "program": "The DFT code and BoltzTraP2 26.3.1", "known_error": "We have no test on bands as narrow as its holes', whose masses depend strongly on the functional, and whose real carriers often hop as small polarons, while in our tests the electrons' masses of 12 semiconductors were 8% off HSE06's."}, "notes": ["A carrier's mass is the harmonic mean over directions.", "The distance to the next band is the least at one k-point, among the states within 0.1 eV of the edge.", "A density-of-states mass gives the effective density of states at 300 K, and can lie under the conductivity mass where a band isn't parabolic.", "Coordinates of k are in the reciprocal axes of the conventional cell.", "The remaining notes are on the crystal's structure and ground state.", "The gap of a halide in r²SCAN+rVV10 is typically 25 to 35% too narrow, by our tests."], "values": {"electron_mass_mₑ": 2.2, "electron_masses_by_direction_mₑ": {"in the ab plane": 1.6, "along c": 7.4}, "electron_density_of_states_mass_mₑ": 1.9, "effective_density_of_conduction_states_at_300_K_per_cm3": 6.7e+19, "conduction_bottom_at": "Γ", "distance_to_the_next_conduction_band_eV": 0.0, "hole_mass_mₑ": 14, "hole_masses_by_direction_mₑ": {"in the ab plane": 17, "along c": 11}, "hole_density_of_states_mass_mₑ": 19, "effective_density_of_valence_states_at_300_K_per_cm3": 2.1e+21, "valence_top_at": "near k = (0.67, −0.33, 0.47)", "distance_to_the_next_valence_band_eV": 0.0}, "structure": {"cell": {"a": 7.051, "c": 12.947}, "sites": [["K", "2b", 0, 0, 0], ["La", "2c", "1/3", "2/3", 0.25], ["Cd", "2d", "2/3", "1/3", 0.25], ["Cl", "12i", 0.0175, 0.3738, 0.6321]], "relaxed_in": "r²SCAN+rVV10", "starting_structure": "a calculated one from the Alexandria database"}, "ground_state": {"method": "r²SCAN+rVV10", "program": "dft", "energy_above_hull_meV_per_atom": 82, "magnetic_order": "none"}, "run_times": {"this_property": ["r²SCAN+rVV10 single point with band energies, 5 runs (18 atoms, 32 k-points): from 12 s (bands at 24 k-points) to 61 s (bands at 320 k-points) on 16 vCPUs (Intel Xeon), summing to 2.8 min.", "BoltzTraP2, band interpolation and Boltzmann transport (18 atoms, 31 bands, 127 irreducible k-points): 13 s on 4 vCPUs (AMD EPYC).", "Together these used 46 vCPU-minutes."]}}